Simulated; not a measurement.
{"material": "amorphous Hf₀.₉P₀.₁O₂.₀₅ on monolayer MoS₂", "family": "amorphous insulators on monolayer channels", "design": {"channel": "MoS2", "host": "Hf", "guest": "P", "share": 0.1, "nitrogen": 0}, "what": "one periodic stack of amorphous Hf₀.₉P₀.₁O₂.₀₅ and monolayer MoS₂, with two interfaces", "formula": "Hf33Mo12H8O80P4S24", "method": "A stack is periodic, with one perfect trigonal prismatic sheet of 12 formula units between the two faces of a film of the insulator. The film was melted and quenched alone by the learned potential PET-MAD, with every mass set to 25 u, and four hydrogens on each face, which extra anions balance (two H₂O in an oxide). Restraints kept it within 21 Å, the anions apart, and each hydrogen on an anion near its face. That potential, with D3's dispersion, laid the sheet on the film and set the stack's height. Then r²SCAN+rVV10 relaxed its atoms for up to about eight steps at Γ, and r²SCAN at one other k-point lined up the sheet and the film's middle by the potentials at their atoms. The insulator's edges are medians over 6 cells of the glass alone, which PET-MAD quenched and r²SCAN relaxed. They are from PBE0 with 1/ε∞ of exact exchange, in one snapshot of PET-MAD's zero-point and 300 K vibrations. The sheet is cut from the 2H crystal, as r²SCAN+rVV10 relaxes that. Its edges are the free sheet's in HSE06, each moved as spin–orbit coupling moves r²SCAN's. The code is our DFT code, but for the crystal, the spin–orbit shifts and the glass's ε∞, which are VASP's.", "check_against_measurements": {"summary": "This method failed its check, against 20 barriers for holes by photoemission on MoS₂ and WS₂ of one or more layers. A change of insulator was 1.31 eV off (root mean square), where 0.5 was allowed and predicting no change gives 1.28. The values were 1.0 eV off, and the worst, one each of TiO₂ and ZnO, 2.5 eV. Three changes of channel on silica were 0.95 eV off, against 0.57. Six conduction edges by internal photoemission were from 0.4 eV too low to 1.4 eV too high. These figures are from before hydrogen was tethered to the anions in the melt. The channel's gap, which the barrier for electrons subtracts, is unchecked, as are the density, the permittivity and the bonds.", "properties": {}}, "caveats": ["The barriers rest on the dipoles of the film's faces, which the potential and the assumed amount of hydrogen set, and the standard errors leave that out. The potential feels no long-range field, and nothing keeps a film unpolarised. So a stack's barriers are for the film's middle, between faces whose own can differ by 2 eV. An insulator that is grown on a sheet may meet it quite differently, and its screening of the sheet's gap isn't included.", "A stack has a gap if r²SCAN gives it over 0.3 eV at its one k-point. The others are averaged in, and the mean is unsound if they are the majority.", "By our own rule, a cell is partly crystallised if its cations' strongest Bragg peak is over half a perfect crystal's. Glassy ones have 0.15 to 0.4 of it, and some lie between.", "The hybrid's gaps of these glasses can miss those of real films by about 2 eV either way. Silica's is 9.9 eV against a measured 8.9 (Afanas'ev and Stesmans, 2000).", "The quick quench leaves defects in some films, such as molecules of water, or silicon with under four anions."], "against_photoemission": "This very pair wasn't compared. In the check's HfO₂ on multilayer MoS₂, the barrier for holes is 0.19 eV above the median of 2 series of measurements (whose values span 0.2 eV). This design may miss by another amount.", "this_stack": {"electron_barrier_ev": 2.512, "hole_barrier_ev": 1.797, "r2scan_gap_at_one_k_point_ev": 2.143}, "mean_of_all_stacks": {"electron_barrier_ev": 2.424, "hole_barrier_ev": 1.885, "percent_with_a_gap": 100.0}, "partly_crystallised": false, "strongest_bragg_peak_of_the_cations": 0.238, "closest_pair_across_without_hydrogen": {"atoms": "S–O", "angstrom": 2.93}, "hydrogens_on_no_anion": 0, "oxygens_with_two_or_more_hydrogens": 1, "quench_ps": 13.8, "structure_from_learned_potential": {"lattice_angstrom": [[11.0, 0.0, 0.0], [-5.5, 9.526, 0.0], [0.0, 0.0, 24.316]], "sites_fractional": [["Mo", 0.1591, 0.6565, 0.0658], ["S", 0.8265, 0.3222, 0.0028], ["S", 0.8258, 0.3233, 0.1302], ["Mo", 0.325, 0.9892, 0.0652], ["S", 0.9924, 0.6557, 0.0019], ["S", 0.9925, 0.6581, 0.1294], ["Mo", 0.1581, 0.156, 0.0652], ["S", 0.8238, 0.8227, 0.0014], ["S", 0.8259, 0.8236, 0.1293], ["Mo", 0.3253, 0.4905, 0.066], ["S", 0.9916, 0.1569, 0.0017], ["S", 0.9919, 0.1554, 0.1296], ["Mo", 0.4918, 0.8228, 0.0656], ["S", 0.1586, 0.4895, 0.0022], ["S", 0.1592, 0.4908, 0.1299], ["Mo", 0.4924, 0.3239, 0.0661], ["S", 0.1586, 0.9897, 0.0009], ["S", 0.1561, 0.9876, 0.128], ["Mo", 0.6583, 0.6571, 0.066], ["S", 0.3262, 0.3244, 0.0019], ["S", 0.3247, 0.323, 0.1296], ["Mo", 0.8253, 0.9892, 0.0655], ["S", 0.4917, 0.6564, 0.0019], ["S", 0.4918, 0.6572, 0.1298], ["Mo", 0.6594, 0.1562, 0.066], ["S", 0.3255, 0.8226, 0.0016], ["S", 0.3254, 0.8237, 0.1295], ["Mo", 0.8255, 0.4897, 0.0661], ["S", 0.4934, 0.1579, 0.002], ["S", 0.4919, 0.1563, 0.1296], ["Mo", 0.9906, 0.8223, 0.0647], ["S", 0.6583, 0.4907, 0.0025], ["S", 0.6589, 0.491, 0.1301], ["Mo", 0.9927, 0.3231, 0.0664], ["S", 0.6587, 0.9898, 0.0019], ["S", 0.6587, 0.9888, 0.1295], ["O", 0.069, 0.5299, 0.4324], ["Hf", 0.7287, 0.3704, 0.8296], ["O", 0.9405, 0.7131, 0.4057], ["O", 0.0608, 0.0137, 0.4179], ["Hf", 0.6895, 0.1207, 0.6428], ["Hf", 0.6015, 0.2028, 0.4432], ["Hf", 0.7835, 0.5, 0.5411], ["Hf", 0.2865, 0.6563, 0.6728], ["O", 0.5981, 0.5503, 0.4092], ["O", 0.9378, 0.1823, 0.4023], ["O", 0.3547, 0.5333, 0.4705], ["O", 0.692, 0.1094, 0.2622], ["O", 0.5162, 0.0873, 0.512], ["Hf", 0.4187, 0.2306, 0.7926], ["O", 0.7688, 0.3735, 0.4024], ["Hf", 0.2334, 0.1763, 0.5679], ["O", 0.512, 0.8268, 0.5321], ["O", 0.9954, 0.2393, 0.5041], ["P", 0.2652, 0.0146, 0.2945], ["P", 0.9539, 0.3172, 0.545], ["O", 0.586, 0.2217, 0.6608], ["O", 0.9041, 0.6333, 0.7015], ["O", 0.553, 0.171, 0.8377], ["O", 0.9234, 0.2574, 0.3089], ["Hf", 0.9174, 0.0469, 0.4666], ["Hf", 0.4301, 0.3818, 0.3464], ["O", 0.4718, 0.9798, 0.6226], ["O", 0.0941, 0.4471, 0.5603], ["O", 0.8983, 0.5191, 0.6132], ["O", 0.1804, 0.7822, 0.6871], ["O", 0.4534, 0.7455, 0.7229], ["O", 0.2677, 0.7184, 0.4946], ["O", 0.6124, 0.5705, 0.5355], ["Hf", 0.814, 0.7597, 0.7078], ["Hf", 0.7323, 0.4348, 0.6783], ["O", 0.5458, 0.8647, 0.8123], ["O", 0.5428, 0.3963, 0.8471], ["Hf", 0.918, 0.9845, 0.6064], ["O", 0.0937, 0.1649, 0.6264], ["O", 0.6481, 0.5851, 0.6747], ["Hf", 0.0662, 0.6927, 0.7607], ["Hf", 0.2749, 0.1022, 0.4281], ["O", 0.4187, 0.5625, 0.3455], ["O", 0.0595, 0.2245, 0.749], ["O", 0.6531, 0.0889, 0.3858], ["O", 0.3765, 0.9707, 0.2941], ["Hf", 0.9514, 0.4057, 0.3667], ["O", 0.4324, 0.0713, 0.7456], ["O", 0.2659, 0.3168, 0.2835], ["O", 0.2526, 0.2866, 0.4012], ["O", 0.2208, 0.1077, 0.819], ["O", 0.334, 0.2162, 0.4962], ["O", 0.9193, 0.5286, 0.32], ["O", 0.6432, 0.3758, 0.7549], ["O", 0.2056, 0.0795, 0.7076], ["O", 0.7701, 0.716, 0.3258], ["O", 0.9266, 0.4973, 0.7946], ["O", 0.7928, 0.9066, 0.399], ["O", 0.798, 0.4567, 0.9011], ["O", 0.677, 0.04, 0.7131], ["O", 0.3733, 0.2733, 0.6379], ["O", 0.6011, 0.8765, 0.3178], ["Hf", 0.2273, 0.2915, 0.6914], ["O", 0.2721, 0.0823, 0.237], ["O", 0.3383, 0.4004, 0.5563], ["O", 0.7113, 0.9604, 0.598], ["O", 0.2518, 0.7629, 0.3841], ["O", 0.199, 0.8084, 0.8169], ["O", 0.9636, 0.0409, 0.3132], ["O", 0.4162, 0.0412, 0.4095], ["O", 0.8974, 0.9643, 0.6924], ["O", 0.6299, 0.3723, 0.4914], ["Hf", 0.0425, 0.7145, 0.6175], ["O", 0.6446, 0.4193, 0.6026], ["O", 0.3718, 0.3584, 0.7504], ["Hf", 0.764, 0.533, 0.3576], ["Hf", 0.9663, 0.3539, 0.751], ["P", 0.5295, 0.7431, 0.7756], ["O", 0.437, 0.6031, 0.807], ["Hf", 0.9516, 0.8718, 0.3554], ["Hf", 0.5941, 0.0567, 0.7829], ["Hf", 0.4772, 0.4301, 0.478], ["O", 0.4833, 0.7772, 0.4122], ["O", 0.0386, 0.0394, 0.5346], ["Hf", 0.5128, 0.5027, 0.6083], ["Hf", 0.4528, 0.9128, 0.3643], ["O", 0.2936, 0.1318, 0.3364], ["P", 0.6702, 0.9168, 0.5349], ["O", 0.2196, 0.4524, 0.6665], ["O", 0.2594, 0.0066, 0.5912], ["O", 0.2326, 0.7106, 0.5972], ["O", 0.1191, 0.8927, 0.3081], ["O", 0.1364, 0.5571, 0.7369], ["Hf", 0.7856, 0.0605, 0.3373], ["Hf", 0.3648, 0.9175, 0.5414], ["O", 0.7945, 0.2261, 0.8014], ["Hf", 0.0684, 0.0378, 0.7641], ["Hf", 0.2988, 0.5839, 0.5449], ["Hf", 0.0975, 0.7244, 0.4559], ["Hf", 0.2786, 0.5975, 0.4072], ["Hf", 0.1001, 0.2384, 0.3451], ["O", 0.7761, 0.8647, 0.5239], ["O", 0.8789, 0.2212, 0.5948], ["Hf", 0.6069, 0.7269, 0.3681], ["O", 0.9815, 0.679, 0.5282], ["O", 0.9219, 0.8079, 0.6225], ["O", 0.8431, 0.3227, 0.6899], ["O", 0.4278, 0.6357, 0.613], ["O", 0.7282, 0.0419, 0.4951], ["Hf", 0.3815, 0.0796, 0.6638], ["O", 0.4773, 0.2863, 0.4113], ["O", 0.9671, 0.828, 0.7702], ["O", 0.153, 0.4438, 0.3523], ["O", 0.2217, 0.927, 0.4816], ["O", 0.673, 0.7607, 0.7631], ["O", 0.8505, 0.3585, 0.5199], ["O", 0.6012, 0.4193, 0.3091], ["H", 0.5938, 0.0678, 0.2528], ["H", 0.2728, 0.398, 0.2653], ["H", 0.2589, 0.1636, 0.2409], ["H", 0.7411, 0.2074, 0.2521], ["H", 0.8802, 0.5285, 0.9191], ["H", 0.4226, 0.5167, 0.7879], ["H", 0.5219, 0.3934, 0.8857], ["H", 0.2221, 0.8972, 0.8331]]}, "structure_after_r2scan": {"lattice_angstrom": [[11.0, 0.0, 0.0], [-5.5, 9.526, 0.0], [0.0, 0.0, 24.316]], "sites_fractional": [["Mo", 0.1449, 0.599, 0.0734], ["S", 0.811, 0.2652, 0.0088], ["S", 0.8113, 0.2661, 0.1372], ["Mo", 0.3107, 0.9318, 0.0731], ["S", 0.9788, 0.5991, 0.0094], ["S", 0.9774, 0.5989, 0.1373], ["Mo", 0.1442, 0.0984, 0.0728], ["S", 0.8102, 0.7652, 0.0087], ["S", 0.811, 0.7652, 0.1373], ["Mo", 0.3111, 0.4327, 0.0726], ["S", 0.9775, 0.0988, 0.0088], ["S", 0.9781, 0.0986, 0.1375], ["Mo", 0.4779, 0.7657, 0.0731], ["S", 0.1439, 0.4323, 0.0088], ["S", 0.1448, 0.4322, 0.1374], ["Mo", 0.4779, 0.2655, 0.0731], ["S", 0.1444, 0.932, 0.0085], ["S", 0.1424, 0.9301, 0.1365], ["Mo", 0.644, 0.5985, 0.0731], ["S", 0.3114, 0.2656, 0.0086], ["S", 0.311, 0.2668, 0.1364], ["Mo", 0.811, 0.9321, 0.0731], ["S", 0.478, 0.5993, 0.0087], ["S", 0.4774, 0.5987, 0.1373], ["Mo", 0.6445, 0.0988, 0.0732], ["S", 0.3112, 0.7655, 0.0089], ["S", 0.3113, 0.7658, 0.1376], ["Mo", 0.8107, 0.432, 0.0729], ["S", 0.4778, 0.0987, 0.0089], ["S", 0.4777, 0.0986, 0.1374], ["Mo", 0.9771, 0.7652, 0.0727], ["S", 0.6437, 0.4318, 0.0088], ["S", 0.6444, 0.4321, 0.1374], ["Mo", 0.9778, 0.2655, 0.0732], ["S", 0.6445, 0.9323, 0.0089], ["S", 0.6445, 0.932, 0.1374], ["O", 0.0651, 0.5425, 0.4305], ["Hf", 0.7493, 0.3865, 0.8262], ["O", 0.936, 0.7256, 0.4037], ["O", 0.0549, 0.0203, 0.4196], ["Hf", 0.6819, 0.1289, 0.6362], ["Hf", 0.601, 0.2169, 0.4436], ["Hf", 0.7765, 0.5205, 0.5415], ["Hf", 0.3165, 0.6937, 0.6641], ["O", 0.5927, 0.5634, 0.4085], ["O", 0.9378, 0.1997, 0.3979], ["O", 0.3469, 0.5398, 0.4668], ["O", 0.6841, 0.1163, 0.2591], ["O", 0.5136, 0.1109, 0.5145], ["Hf", 0.4295, 0.2393, 0.797], ["O", 0.7657, 0.3902, 0.4031], ["Hf", 0.2348, 0.1934, 0.5686], ["O", 0.5136, 0.8602, 0.5229], ["O", 0.0026, 0.2691, 0.4991], ["P", 0.2624, 0.0243, 0.2939], ["P", 0.9555, 0.3299, 0.5454], ["O", 0.581, 0.2279, 0.6581], ["O", 0.9143, 0.6526, 0.6984], ["O", 0.5746, 0.1861, 0.8364], ["O", 0.9167, 0.2713, 0.3051], ["Hf", 0.9193, 0.0691, 0.4636], ["Hf", 0.428, 0.3959, 0.347], ["O", 0.4646, 0.9768, 0.6227], ["O", 0.093, 0.4555, 0.5672], ["O", 0.8933, 0.5439, 0.6117], ["O", 0.2014, 0.8285, 0.6838], ["O", 0.4686, 0.7827, 0.7216], ["O", 0.2622, 0.7279, 0.4911], ["O", 0.6139, 0.5893, 0.5362], ["Hf", 0.829, 0.7819, 0.7047], ["Hf", 0.7322, 0.447, 0.6748], ["O", 0.5656, 0.8886, 0.8115], ["O", 0.5652, 0.4099, 0.849], ["Hf", 0.9271, 0.0275, 0.6125], ["O", 0.108, 0.2007, 0.6299], ["O", 0.6585, 0.6091, 0.6728], ["Hf", 0.0824, 0.7137, 0.7524], ["Hf", 0.271, 0.1156, 0.4268], ["O", 0.4154, 0.5767, 0.3443], ["O", 0.0801, 0.257, 0.7457], ["O", 0.6528, 0.1064, 0.3832], ["O", 0.3714, 0.9769, 0.2926], ["Hf", 0.9442, 0.415, 0.3659], ["O", 0.4413, 0.0876, 0.746], ["O", 0.2718, 0.3313, 0.2794], ["O", 0.2392, 0.2912, 0.3941], ["O", 0.2287, 0.1235, 0.8202], ["O", 0.3212, 0.2326, 0.4942], ["O", 0.9127, 0.5379, 0.3187], ["O", 0.6608, 0.3927, 0.7535], ["O", 0.2122, 0.0968, 0.7085], ["O", 0.7662, 0.7299, 0.325], ["O", 0.9494, 0.5149, 0.7871], ["O", 0.791, 0.9263, 0.3946], ["O", 0.8297, 0.4669, 0.8975], ["O", 0.6854, 0.057, 0.706], ["O", 0.3756, 0.2823, 0.6372], ["O", 0.5952, 0.8885, 0.3164], ["Hf", 0.2544, 0.3174, 0.6939], ["O", 0.268, 0.0925, 0.2367], ["O", 0.341, 0.4179, 0.5565], ["O", 0.7109, 0.9648, 0.5911], ["O", 0.2482, 0.7779, 0.3825], ["O", 0.21, 0.8095, 0.8128], ["O", 0.9628, 0.0562, 0.3104], ["O", 0.417, 0.0555, 0.411], ["O", 0.9082, 0.9928, 0.6967], ["O", 0.6299, 0.3882, 0.4909], ["Hf", 0.0451, 0.7383, 0.6144], ["O", 0.6346, 0.4328, 0.6022], ["O", 0.3921, 0.3683, 0.7542], ["Hf", 0.7616, 0.5475, 0.3564], ["Hf", 0.973, 0.3718, 0.7411], ["P", 0.5434, 0.768, 0.7729], ["O", 0.4458, 0.6261, 0.8024], ["Hf", 0.947, 0.8877, 0.3545], ["Hf", 0.6081, 0.0753, 0.7779], ["Hf", 0.4791, 0.4472, 0.4792], ["O", 0.4786, 0.7904, 0.4108], ["O", 0.031, 0.0643, 0.5387], ["Hf", 0.5077, 0.5245, 0.6113], ["Hf", 0.4508, 0.9282, 0.3637], ["O", 0.2982, 0.1421, 0.336], ["P", 0.6719, 0.9379, 0.5268], ["O", 0.3287, 0.5098, 0.6711], ["O", 0.2569, 0.0194, 0.5897], ["O", 0.2268, 0.7257, 0.5935], ["O", 0.1151, 0.9054, 0.308], ["O", 0.1402, 0.5726, 0.7133], ["Hf", 0.7815, 0.0737, 0.3343], ["Hf", 0.3634, 0.9313, 0.5379], ["O", 0.8088, 0.2429, 0.7932], ["Hf", 0.0769, 0.059, 0.7646], ["Hf", 0.2897, 0.5921, 0.5393], ["Hf", 0.0924, 0.737, 0.4534], ["Hf", 0.2743, 0.6107, 0.4035], ["Hf", 0.0972, 0.2596, 0.3361], ["O", 0.7606, 0.8761, 0.5056], ["O", 0.8839, 0.2174, 0.5923], ["Hf", 0.6039, 0.7419, 0.3672], ["O", 0.9801, 0.6969, 0.527], ["O", 0.9316, 0.842, 0.6238], ["O", 0.8446, 0.3369, 0.6812], ["O", 0.4355, 0.6734, 0.5992], ["O", 0.7364, 0.0772, 0.494], ["Hf", 0.3731, 0.0787, 0.6641], ["O", 0.4719, 0.3, 0.4126], ["O", 0.9856, 0.849, 0.7663], ["O", 0.1475, 0.4621, 0.3473], ["O", 0.219, 0.9392, 0.4797], ["O", 0.6836, 0.7797, 0.7597], ["O", 0.8485, 0.3724, 0.5266], ["O", 0.597, 0.4309, 0.3091], ["H", 0.5849, 0.0711, 0.2504], ["H", 0.2885, 0.412, 0.2578], ["H", 0.2653, 0.18, 0.2415], ["H", 0.7303, 0.2142, 0.2485], ["H", 0.9077, 0.5419, 0.9162], ["H", 0.4413, 0.5416, 0.7857], ["H", 0.5557, 0.4116, 0.8884], ["H", 0.2353, 0.8834, 0.839]]}, "definitions": "The barrier for holes is the channel's valence edge less the insulator's, and that for electrons is the insulator's conduction edge less the channel's. By our own rule, the glass's valence edge passes over one filled level for every 20 anions, which in oxides usually puts it 0.2 to 0.7 eV under the highest, and with nitrogen can put it further. Its conduction edge passes over up to as many empty levels that are spread over fewer than ten atoms.", "run_times": ["r²SCAN and HSE06 on the channel in our DFT code, 2 runs (3 to 12 atoms): 8 to 30 s each on 16 vCPUs (AMD EPYC, Intel Xeon).", "melt, quench and vibrations of the glass with PET-MAD, 6 runs (110 atoms): 2,249 to 2,726 s each on 4 vCPUs (AMD EPYC).", "r²SCAN relaxation of the glass in our DFT code, 6 runs (110 atoms): 255 to 842 s each on 16 vCPUs (AMD EPYC).", "levels of the glass in our DFT code, once with HSE06 and twice with dielectric-dependent PBE0, 6 runs (110 atoms): 584 to 987 s each on 16 vCPUs (AMD EPYC, Intel Xeon).", "melt and quench of the film with PET-MAD, 16 runs (125 atoms): 1,835 to 2,173 s each on 4 vCPUs (AMD EPYC).", "relaxation of the sheet on the film with PET-MAD and D3, 16 runs (161 atoms): 470 to 1,150 s each on 4 vCPUs (AMD EPYC).", "r²SCAN+rVV10 relaxation of the stack in our DFT code, 16 runs (161 atoms): 101 to 200 s each on 16 vCPUs (AMD EPYC, Intel Xeon)."]}